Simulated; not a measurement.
{"formula": "FeIn2SbO7", "space_group": "Imma", "property": "relaxed structure and formation energy", "method": {"name": "r²SCAN+U (U = 2.5 eV on Fe)", "program": "dft", "known_error": "On oxides and halides with a U in our tests, it missed measured formation enthalpies by 0.03 eV per atom and volumes by 1% on average. Its competing phases and elements may have used any of our builds. Put on one zero, their energies agreed within 0.13 meV per atom in nine of ten, but about one magnetic run in fifty ended in another state."}, "notes": ["A learned potential took the relaxation's first steps, and DFT finished it. No distortion of lower symmetry was looked for, except any that an order of spins or orbitals brings, so the crystal may be unstable against one.", "The values with spin–orbit coupling rest on a further run, with no atom moved and the spins started along c. All the others leave it out.", "The hull is built from a list of measured and predicted phases of these elements, in the same method. Most of those were relaxed by a learned potential and then loosely by DFT, which in a few left the potential's cell as it was.", "The energies of the metals with a U, and of O₂, F₂ and Cl₂, each have a shift that is fitted to measured formation enthalpies.", "A label such as In1 counts that element's sites, in the structure's order.", "In our tests on oxides, the gap in r²SCAN with a U missed measured ones by 0.5 eV on average, and was about as often too wide as too narrow.", "r²SCAN+U can choose the wrong magnetic order, or give one to a crystal that really has none."], "structure": {"cell": {"a": 7.099, "b": 7.174, "c": 10.047}, "sites": [["Fe", "4c", 0.25, 0.25, 0.25], ["In", "4a", 0, 0, 0], ["In", "4d", 0.25, 0.25, 0.75], ["Sb", "4b", 0, 0, 0.5], ["O", "4e", 0, 0.25, 0.1502], ["O", "4e", 0, 0.25, 0.576], ["O", "4e", 0, 0.25, 0.8678], ["O", "16j", 0.2051, 0.0322, 0.372]], "relaxed_in": "r²SCAN+U (U = 2.5 eV on Fe)", "before_relaxation": {"source": "a calculated one from the Alexandria database", "space_group": "Imma", "cell": {"a": 7.215, "b": 7.246, "c": 10.176}, "sites": [["Fe", "4c", 0.25, 0.25, 0.25], ["In", "4a", 0, 0, 0], ["In", "4d", 0.25, 0.25, 0.75], ["Sb", "4b", 0, 0, 0.5], ["O", "4e", 0, 0.25, 0.1485], ["O", "4e", 0, 0.25, 0.578], ["O", "4e", 0, 0.25, 0.8673], ["O", "16j", 0.2043, 0.0337, 0.3717]]}}, "values": {"formation_energy_eV_per_atom": -1.738, "energy_above_hull_meV_per_atom": 84, "band_gap_eV": 1.06, "gap_is_direct": false, "least_direct_gap_eV": 1.19, "density_g_per_cm3": 6.74, "volume_Å3_per_atom": 11.63, "magnetic_order": "antiferromagnetic", "kind_of_order_is_decided_in_this_method": true, "net_moment_μB_per_formula_unit": 0.0, "formation_energy_with_spin_orbit_eV_per_atom": -1.732, "band_gap_with_spin_orbit_eV": 1.06, "dimensions_of_bonding": 3, "is_polar": false, "nearest_neighbours_Å": {"Sb–O": 1.95, "Fe–O": 2.01, "In–O": 2.13}, "neighbours": {"Fe": "6 O (4 at 2.01 and 2 at 2.04 Å) [FeO₆ octahedron, angles 78 to 102°]", "In1": "8 O (2 at 2.23, 2 at 2.34 and 4 at 2.47 Å) [distorted InO₈ cube]", "In2": "8 O (2 at 2.13, 4 at 2.39 and 2 at 2.49 Å)", "Sb": "6 O (2 at 1.95 and 4 at 1.96 Å) [SbO₆ octahedron, angles 81 to 99°]", "O1": "2 Fe at 2.04 Å (121° apart) and 2 In at 2.34 Å", "O2": "2 Sb at 1.95 Å (134° apart) and 2 In at 2.49 Å", "O3": "4 In (2 at 2.13 and 2 at 2.23 Å)", "O4": "1 Sb at 1.96 Å, 1 Fe at 2.01 Å (Sb–O–Fe 128°) and 2 In at 2.39 and 2.47 Å"}, "shortest_distances_of_other_pairs_Å": {"Fe–Fe": 3.55, "In–In": 3.55, "In–Sb": 3.55, "Fe–In": 3.56, "Fe–Sb": 3.56, "Sb–Sb": 3.59}, "lowest_mixture_of_other_formulas": [{"formula": "InSbO4", "space_group": "P2_1/c", "share_of_atoms": 0.545, "formation_energy_eV_per_atom": -1.822, "structure_is_from": "Alexandria"}, {"formula": "Fe2O3", "space_group": "R-3c", "share_of_atoms": 0.227, "formation_energy_eV_per_atom": -1.703, "structure_is_from": "the Materials Project"}, {"formula": "In2O3", "space_group": "Ia-3", "share_of_atoms": 0.227, "formation_energy_eV_per_atom": -1.94, "structure_is_from": "the Materials Project"}], "energy_above_that_mixture_meV_per_atom": 84}, "notes_on_the_results": {"notes": ["Through its 6 O, Fe shares edges with 6 In, and corners with 2 Fe (Fe–O–Fe 121°) and 4 Sb. Through its 8 O, In1 shares edges with 4 Fe, 6 In and 2 Sb. Through its 8 O, In2 shares edges with 2 Fe, 6 In and 4 Sb. Through its 6 O, Sb shares edges with 6 In, and corners with 4 Fe and 2 Sb (Sb–O–Sb 134°).", "The formation energy is relative to Fe's fitted energy, tetragonal In, rhombohedral Sb and O₂'s fitted energy.", "No other structure of this formula was found to lie lower.", "Occupations of the d shells' natural orbitals, out of 1 for each spin, with U = 2.5 eV on Fe: Fe, majority 1.00 × 2, 0.99 × 3 and minority 0.29, 0.25, 0.08, 0.07, 0.06.", "The band gap is indirect, from the zone-boundary point k = (0.5, 0.5, 0) to Γ. The least direct gap lies at Γ. Here k is in the reciprocal axes of the conventional cell."]}, "run_times": {"relaxation_and_ground_state": ["The learned potential PET-OMat, first guess at the structure, which DFT may not use (22 atoms): 8 s on 4 vCPUs (AMD EPYC).", "r²SCAN+U single point, 6 runs (22 atoms): from 11 s (72 k-points, light settings) to 39 s (48 k-points, spin-polarised) on 4 vCPUs (AMD EPYC), summing to 2.2 min.", "r²SCAN+U single point, 12 runs (spin-polarised): from 11 s (22 atoms, 72 k-points, light settings) to 31 s (88 atoms, 16 k-points, light settings) on 16 vCPUs (AMD EPYC), summing to 3.6 min.", "r²SCAN+U search for the lowest filling of the orbitals, 2 runs (22 atoms, 2×2×2 k-mesh, spin-polarised, light settings): 24 to 32 s each on 4 vCPUs (AMD EPYC).", "r²SCAN+U relaxation, 3 runs (22 atoms, spin-polarised): from 18 s (72 k-points, 5 steps) to 61 s (192 k-points, 9 steps) on 16 vCPUs (AMD EPYC), summing to 97 s.", "r²SCAN+U single point with band energies, 3 runs (22 atoms, spin-polarised): from 9 s (3×3×3 k-mesh, bands at 14 k-points) to 28 s (144 k-points, bands at 77 k-points) on 16 vCPUs (AMD EPYC), summing to 55 s.", "r²SCAN+U+SOC single point with band energies (22 atoms, 3×3×3 k-mesh, bands at 14 k-points): 21 s on 16 vCPUs (AMD EPYC).", "Together these used 1.9 vCPU-hours."]}}